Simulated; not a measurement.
{"material": "amorphous SiO₂/largely crystalline HfO₂ with an oxide layer of 50% Hg and 50% Yb", "family": "dipole layers between amorphous silica and largely crystalline hafnia", "design": {"dopant": "Yb", "codopant": "Hg", "share": 50}, "added_cations_1e14_per_cm2": {"Hg": 3.63, "Yb": 3.63}, "method": "Learned potentials made this structure. NEP89 quenched the two films, and PET-MAD relaxed them, and then, with every mass set to 25 u, melted the middle of the stack at 5000 K, held it at 3200 K for 4.5 ps, cooled it to 1400 K in 9 ps and then to 100 K, and relaxed it. r²SCAN in VASP at 420 eV (PAW, Γ point, dipole correction) then relaxed it for up to 12 steps, towards 0.12 eV/Å. Atoms tagged 0 stayed where the potentials put them, and those tagged 2 moved as one body. A threshold shift is the vacuum step of a blank, which is the same stack with a layer of HfO₂, less this stack's. The learned potential is poor for open 4f shells, so it melted Lu in place of Yb, and only the DFT relaxation tells the two apart. There Yb is trivalent, with its 4f electrons held in the core, so their levels are left out of the gap. Our DFT code has no PAW file of Eu, Gd or Yb with 4f in the core, so VASP calculated these cells. The undoped ones are our DFT code's.", "check_against_measurements": "This method missed its check: for six elements, differences between mean shifts were 0.32 V off, where 0.25 was allowed and predicting no change gives 0.44. That supports a large change's direction, and not its size. The other quantities are unchecked. No measured shift was compared for Hg. No measured shift was compared for Yb.", "limits": "There is no silicon channel, gate metal or fixed charge, and the layer was put at the interface by hand. The potentials have no explicit long-range electrostatics. PET-MAD's energies favour large dipoles more than r²SCAN's do, so it probably exaggerates differences between layers. The slab's free faces can set its gap. The melt's height is fixed by an assumed volume for each oxide, which the added thickness mostly repeats.", "note": "This is one small glass. Its step scatters from glass to glass by 0.6 to 1.2 V, depending on the layer, so only the mean of many is a prediction. A state's shares are of its weight inside VASP's PAW spheres, and another division would give other shares.", "zero_of_the_shifts": "The blank only adds HfO₂ to HfO₂, which should shift nothing, yet its vacuum step lies 0.26 ± 0.05 V from that of the stack with no layer, for an unknown cause. So the zero of these shifts is unsure by about that much, and those from the blank were mostly more negative than the measured ones.", "r2SCAN": {"vacuum_step_hafnia_less_silica_eV": -1.171, "slab_gap_eV": 0.588, "highest_filled_state_shares": {"Si": 0.0, "O": 0.9, "Hf": 0.08, "Hg": 0.0, "Yb": 0.02}, "lowest_empty_state_shares": {"Si": 0.01, "O": 0.5, "Hf": 0.02, "Hg": 0.45, "Yb": 0.02}, "threshold_shift_V": -0.804, "largest_force_left_eV_per_angstrom": 0.642, "dopants": {"Hg": {"effective_coordination_number": 2.58, "oxygen_bond_angstrom": 2.128, "share_of_its_oxygens_on_Si": 0.64, "share_of_its_oxygens_on_Hf": 0.45}, "Yb": {"effective_coordination_number": 5.45, "oxygen_bond_angstrom": 2.226, "share_of_its_oxygens_on_Si": 0.55, "share_of_its_oxygens_on_Hf": 0.5}}, "Si_O_Si_bridges": 42, "oxygens_on_one_Si": 12, "O_O_bonds": 0}, "structure_from_the_learned_potentials": {"cell_angstrom": [10.5, 10.5, 29.0], "elements": "Si Si O O O Si O Si Si O O Si O O Si O O O O O O Si O O Si Si Si Si O O O Si O O O O Si O Si O O O O O Si O O O Si O O Si O Si O O Si O O O Si O Si O O O O O Si O Si O O O O Hf O Hf O Hf O O Hf O Hf Hf O O Hf O O O Hf O Hf O Hf O O O Hf O Hf O Hf Hf O Hf O O O O O O O O O O O O Hf O O O O Hf Hf O O Hf O O O Hf Hf Hf O Hf O O Hf O O O Hg Yb O O Hg O O O O Hg O Hg O Yb O Yb O Yb", "tags": "011011000100011110110110101111011001110111111100100100111010000011000100212111112222122221121212211111221112212111212121221212121222212221112211111111111111111111", "positions_angstrom": [[5.265, 9.789, 6.194], [7.509, 5.774, 9.22], [0.422, 5.266, 11.212], [4.364, 3.748, 6.599], [8.534, 5.211, 10.331], [1.451, 5.569, 12.423], [2.082, 4.79, 7.25], [4.171, 7.804, 8.208], [0.012, 1.104, 6.921], [3.265, 9.388, 11.86], [4.382, 6.175, 7.927], [0.307, 8.926, 5.93], [2.952, 1.602, 7.404], [9.203, 1.814, 15.691], [8.723, 9.198, 11.045], [8.641, 1.874, 12.835], [4.366, 4.974, 18.08], [5.263, 8.869, 7.572], [9.758, 2.863, 10.751], [8.743, 0.294, 10.758], [6.665, 4.502, 8.72], [3.552, 7.862, 11.349], [1.805, 2.933, 9.13], [0.81, 10.486, 6.033], [0.302, 9.678, 13.05], [8.231, 9.89, 6.166], [6.667, 4.057, 15.304], [6.521, 7.253, 11.564], [1.799, 2.049, 14.57], [8.209, 4.397, 15.821], [0.596, 0.721, 8.419], [8.696, 1.143, 14.286], [1.346, 8.909, 13.943], [3.448, 6.298, 5.558], [4.139, 8.991, 5.268], [7.256, 8.714, 11.552], [2.539, 0.309, 11.52], [3.094, 1.596, 12.306], [2.056, 1.378, 8.737], [2.486, 6.72, 11.778], [9.232, 8.361, 9.747], [5.735, 5.417, 15.178], [6.54, 6.833, 9.973], [4.104, 3.297, 14.006], [9.931, 4.418, 10.296], [0.982, 0.142, 11.928], [1.498, 8.148, 5.138], [10.365, 4.466, 8.726], [8.559, 1.855, 11.207], [6.758, 9.815, 5.508], [2.825, 8.132, 7.349], [6.074, 3.288, 9.69], [8.307, 6.558, 8.019], [2.994, 7.885, 5.741], [3.817, 8.007, 9.752], [2.736, 0.539, 9.919], [2.692, 2.766, 13.424], [8.932, 0.849, 6.558], [9.713, 8.796, 12.261], [9.318, 9.075, 5.24], [3.603, 5.219, 6.819], [0.397, 2.699, 6.811], [4.455, 2.186, 7.206], [5.073, 0.924, 6.369], [7.239, 2.38, 10.425], [5.207, 3.907, 10.87], [5.297, 2.321, 8.605], [10.45, 8.149, 7.348], [1.056, 3.74, 7.919], [4.946, 7.403, 12.026], [9.045, 8.014, 8.177], [8.076, 9.159, 7.599], [2.115, 5.767, 23.802], [2.423, 5.297, 16.511], [9.11, 5.767, 23.798], [4.304, 6.222, 16.363], [3.754, 7.498, 18.058], [3.87, 6.091, 19.718], [2.135, 7.214, 19.962], [7.393, 0.729, 19.68], [9.104, 2.958, 23.858], [2.109, 0.517, 23.808], [0.362, 1.809, 23.436], [0.366, 0.555, 21.852], [0.364, 0.959, 19.758], [9.117, 9.646, 22.338], [9.115, 0.518, 23.81], [0.361, 3.281, 22.05], [3.863, 7.057, 23.434], [7.34, 4.564, 18.252], [5.85, 3.117, 16.343], [5.612, 8.207, 23.861], [7.4, 5.759, 19.79], [5.608, 0.516, 23.794], [2.116, 8.788, 18.473], [7.37, 0.55, 21.852], [2.113, 4.394, 22.331], [9.154, 4.8, 20.311], [2.195, 4.724, 19.84], [9.179, 1.959, 19.604], [5.678, 3.268, 18.436], [5.719, 9.865, 20.235], [9.108, 4.392, 22.332], [7.348, 5.803, 21.852], [0.317, 6.021, 19.596], [3.727, 1.034, 19.729], [0.174, 4.708, 18.118], [5.606, 4.397, 22.335], [2.115, 2.959, 23.859], [3.438, 7.418, 15.079], [2.113, 8.209, 23.86], [1.894, 9.353, 16.493], [9.12, 8.251, 16.273], [3.75, 2.451, 18.162], [7.367, 8.527, 22.049], [5.58, 1.885, 19.972], [5.608, 5.765, 23.813], [9.124, 9.892, 20.182], [3.85, 0.548, 21.847], [5.758, 7.137, 19.674], [5.613, 9.638, 22.331], [5.605, 2.957, 23.859], [2.062, 9.968, 20.159], [3.864, 8.524, 22.041], [7.218, 1.91, 18.081], [3.858, 1.808, 23.428], [2.112, 3.813, 17.942], [3.86, 3.271, 22.033], [5.59, 4.606, 20.247], [7.362, 7.056, 23.436], [0.366, 8.527, 22.039], [0.367, 5.804, 21.847], [7.355, 3.277, 22.04], [9.273, 8.78, 18.29], [0.365, 7.061, 23.43], [2.114, 9.645, 22.333], [3.867, 5.8, 21.85], [5.497, 8.756, 18.52], [0.795, 2.273, 17.532], [0.506, 7.53, 18.088], [7.358, 1.811, 23.43], [9.118, 8.207, 23.862], [2.0, 2.04, 19.98], [7.368, 9.65, 18.22], [4.942, 1.459, 15.037], [5.462, 4.628, 12.79], [6.75, 3.394, 13.863], [9.993, 0.096, 14.164], [6.81, 9.203, 15.481], [3.916, 10.057, 18.322], [2.165, 4.11, 12.655], [5.933, 7.798, 16.696], [7.005, 6.12, 12.552], [3.766, 9.63, 15.058], [8.86, 7.134, 19.354], [8.605, 6.344, 15.999], [7.292, 0.323, 14.396], [9.044, 3.098, 17.614], [0.822, 6.1, 13.786], [1.352, 7.34, 15.379], [0.241, 10.193, 18.157], [0.806, 0.806, 15.945]]}, "structure_after_r2SCAN": {"cell_angstrom": [10.5, 10.5, 29.0], "elements": "Si Si O O O Si O Si Si O O Si O O Si O O O O O O Si O O Si Si Si Si O O O Si O O O O Si O Si O O O O O Si O O O Si O O Si O Si O O Si O O O Si O Si O O O O O Si O Si O O O O Hf O Hf O Hf O O Hf O Hf Hf O O Hf O O O Hf O Hf O Hf O O O Hf O Hf O Hf Hf O Hf O O O O O O O O O O O O Hf O O O O Hf Hf O O Hf O O O Hf Hf Hf O Hf O O Hf O O O Hg Yb O O Hg O O O O Hg O Hg O Yb O Yb O Yb", "tags": "011011000100011110110110101111011001110111111100100100111010000011000100212111112222122221121212211111221112212111212121221212121222212221112211111111111111111111", "positions_angstrom": [[5.265, 9.789, 6.194], [7.517, 5.773, 9.204], [0.465, 5.164, 11.27], [4.364, 3.748, 6.599], [8.559, 5.243, 10.326], [1.529, 5.616, 12.396], [2.082, 4.79, 7.25], [4.171, 7.804, 8.208], [0.012, 1.104, 6.921], [3.439, 9.451, 11.922], [4.382, 6.175, 7.927], [0.307, 8.926, 5.93], [2.952, 1.602, 7.404], [9.417, 2.071, 15.528], [8.685, 9.249, 11.002], [8.723, 1.979, 12.742], [4.731, 5.326, 17.864], [5.263, 8.869, 7.572], [9.767, 2.857, 10.638], [8.736, 0.334, 10.706], [6.665, 4.502, 8.72], [3.576, 7.899, 11.329], [1.808, 2.929, 9.143], [0.81, 10.486, 6.033], [0.298, 9.621, 13.048], [8.231, 9.89, 6.166], [6.897, 4.337, 15.038], [6.549, 7.32, 11.48], [1.78, 2.294, 14.338], [8.467, 4.667, 15.419], [0.596, 0.721, 8.419], [8.927, 1.33, 14.192], [1.285, 8.768, 13.914], [3.448, 6.298, 5.558], [4.139, 8.991, 5.268], [7.17, 8.829, 11.461], [2.578, 0.297, 11.475], [3.12, 1.625, 12.203], [2.056, 1.378, 8.737], [2.403, 6.871, 11.732], [9.233, 8.367, 9.757], [5.89, 5.641, 14.906], [6.538, 6.863, 9.913], [4.245, 3.221, 13.9], [9.944, 4.429, 10.283], [1.052, 0.019, 11.907], [1.498, 8.148, 5.138], [10.365, 4.466, 8.726], [8.566, 1.896, 11.119], [6.758, 9.815, 5.508], [2.825, 8.132, 7.349], [6.045, 3.31, 9.682], [8.307, 6.558, 8.019], [2.994, 7.885, 5.741], [3.81, 8.072, 9.748], [2.745, 0.494, 9.888], [2.791, 2.855, 13.255], [8.932, 0.849, 6.558], [9.596, 8.863, 12.29], [9.318, 9.075, 5.24], [3.603, 5.219, 6.819], [0.397, 2.699, 6.811], [4.455, 2.186, 7.206], [5.073, 0.924, 6.369], [7.199, 2.409, 10.441], [5.175, 3.964, 10.848], [5.297, 2.321, 8.605], [10.45, 8.149, 7.348], [1.056, 3.74, 7.919], [4.947, 7.309, 11.967], [9.045, 8.014, 8.177], [8.076, 9.159, 7.599], [2.474, 6.179, 23.476], [2.742, 5.492, 16.349], [9.47, 6.179, 23.472], [4.576, 6.474, 16.184], [4.07, 7.851, 17.781], [4.2, 6.47, 19.449], [2.436, 7.615, 19.63], [7.735, 1.089, 19.388], [9.463, 3.37, 23.532], [2.468, 0.928, 23.482], [0.721, 2.22, 23.11], [0.724, 0.967, 21.526], [0.701, 1.323, 19.431], [9.476, 10.058, 22.012], [9.474, 0.93, 23.483], [0.72, 3.693, 21.723], [4.222, 7.469, 23.108], [7.69, 4.944, 17.927], [6.16, 3.387, 16.096], [5.971, 8.619, 23.535], [7.738, 6.125, 19.489], [5.967, 0.928, 23.468], [2.463, 9.154, 18.2], [7.729, 0.962, 21.525], [2.472, 4.806, 22.004], [9.494, 5.178, 19.98], [2.537, 5.108, 19.63], [9.521, 2.316, 19.345], [6.029, 3.618, 18.148], [6.06, 10.236, 19.923], [9.467, 4.804, 22.006], [7.708, 6.215, 21.526], [0.643, 6.388, 19.298], [4.085, 1.39, 19.426], [0.536, 5.037, 17.865], [5.964, 4.809, 22.008], [2.474, 3.371, 23.532], [3.571, 7.521, 14.843], [2.472, 8.621, 23.534], [2.349, 9.877, 16.18], [9.245, 8.556, 16.038], [4.112, 2.791, 17.879], [7.726, 8.939, 21.723], [5.922, 2.236, 19.665], [5.967, 6.177, 23.486], [9.47, 10.258, 19.833], [4.21, 0.96, 21.52], [6.09, 7.495, 19.397], [5.972, 10.05, 22.005], [5.964, 3.369, 23.532], [2.405, 10.376, 19.832], [4.223, 8.935, 21.715], [7.583, 2.278, 17.824], [4.216, 2.22, 23.102], [2.415, 4.014, 17.862], [4.219, 3.683, 21.707], [5.982, 4.977, 19.939], [7.721, 7.468, 23.11], [0.724, 8.939, 21.713], [0.726, 6.216, 21.521], [7.714, 3.689, 21.713], [9.58, 9.108, 18.005], [0.724, 7.473, 23.104], [2.473, 10.057, 22.006], [4.226, 6.212, 21.524], [5.828, 9.102, 18.27], [1.042, 2.55, 17.358], [0.88, 7.857, 17.645], [7.717, 2.222, 23.104], [9.477, 8.619, 23.535], [2.336, 2.457, 19.597], [7.679, 9.976, 17.907], [5.676, 1.726, 14.173], [5.36, 4.945, 12.669], [6.807, 3.633, 13.581], [10.106, 0.188, 14.115], [7.026, 9.288, 15.291], [4.263, 10.386, 18.045], [2.574, 4.32, 12.528], [6.231, 7.928, 16.503], [7.101, 6.233, 12.473], [3.757, 9.723, 14.496], [9.251, 7.486, 19.064], [8.792, 6.633, 15.673], [7.459, 0.512, 14.324], [9.344, 3.491, 17.419], [0.927, 5.983, 13.823], [1.529, 7.219, 15.384], [0.605, 10.463, 17.848], [0.981, 1.074, 15.825]]}, "run_times": ["melt and quench of 2 cells with the learned potential PET-MAD, 64 runs (162 atoms): 2,066 to 5,110 s each on 4 vCPUs (AMD EPYC, Intel Xeon).", "r²SCAN relaxation in VASP, 114 runs (162 atoms): 1,235 to 19,064 s each on 16 vCPUs (AMD EPYC, Intel Xeon).", "HSE06 single point in VASP, 3 runs (162 atoms): 1,603 to 1,974 s each on 16 vCPUs (AMD EPYC)."]}